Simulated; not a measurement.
{"formula": "NiMn2Cl6", "space_group": "C2/m", "property": "effective masses", "method": {"name": "r²SCAN+U+rVV10 without spin–orbit coupling or phonons, as the bare bands' conductivity masses, averaged over each edge's carriers at 300 K", "program": "The DFT code and BoltzTraP2 26.3.1"}, "notes": ["A carrier's mass is the harmonic mean over directions.", "The distance to the next band is the least at one k-point, among the states within 0.1 eV of the edge.", "The moments are held in their order, which a real crystal may have lost at 300 K. Another order, even of nearly the same energy, can halve or double a heavy mass.", "Values are capped at 50 mₑ. A heavier mass is only rough, and the interpolation's noise can make it far too light.", "These masses can depend strongly on the U, and with the same U two codes differed by a quarter in one of our tests. Real carriers in such a crystal may hop as small polarons, which are left out.", "The remaining notes are on the crystal's structure and ground state.", "In our tests on five chlorides and bromides, the gap in r²SCAN with a U was up to 1.5 eV too narrow.", "r²SCAN+U+rVV10 can choose the wrong magnetic order, or give one to a crystal that really has none."], "caution": "Some of these results are doubtful; see the notes after them.", "values": {"electron_mass_mₑ": 7.0, "electron_masses_by_direction_mₑ": {"along b": 2.5, "at 2° from c": 30, "at 2° from the normal to the bc plane": "over 50"}, "electron_mass_within_layers_mₑ": 4.9, "electron_density_of_states_mass_mₑ": 13, "effective_density_of_conduction_states_at_300_K_per_cm3": 1.2e+21, "distance_to_the_next_conduction_band_of_its_spin_eV": 0.0, "hole_mass_mₑ": 4.0, "hole_masses_by_direction_mₑ": {"along b": 1.6, "along c": 9.1, "normal to the bc plane": "over 50"}, "hole_mass_within_layers_mₑ": 2.9, "hole_density_of_states_mass_mₑ": 7.3, "effective_density_of_valence_states_at_300_K_per_cm3": 4.9e+20, "distance_to_the_next_valence_band_of_its_spin_eV": 0.0}, "structure": {"cell": {"a": 13.193, "b": 3.604, "c": 8.557, "beta": 104.62}, "sites": [["Ni", "2a", 0, 0, 0], ["Mn", "4i", 0.3336, 0, 0.6707], ["Cl", "4i", 0.0281, 0, 0.29], ["Cl", "4i", 0.3044, 0, 0.3647], ["Cl", "4i", 0.3721, 0, 0.976]], "relaxed_in": "r²SCAN+U+rVV10 (U = 2.4 eV on Ni and 1.7 eV on Mn)", "starting_structure": "a guess, made by putting other elements into another crystal's structure, and relaxing or resizing it with learned potentials"}, "ground_state": {"method": "r²SCAN+U+rVV10", "program": "dft", "energy_above_hull_meV_per_atom": 10, "magnetic_order": "antiferromagnetic"}, "notes_on_the_results": {"notes": ["Electrons: 2.55 mₑ along b, 29.6 at 2° from c and 250 at 2° from the normal to the bc plane, with a harmonic mean of 6.98. Within the layers the mass runs from 2.55 mₑ along b to 52 at 25° from [101], with a harmonic mean of 4.86, or 4.85 with the heavier counted as 50. Their density-of-states mass, with all bands and valleys, is 13.3 mₑ. At the edge's own wavevector, the next band of its spin lies 0.10 eV higher. Among the states within 0.1 eV of the edge, that vertical distance falls to zero.", "Holes: 1.61 mₑ along b, 9.08 along c and 100 normal to the bc plane, with a harmonic mean of 4.05. Within the layers the mass runs from 1.61 mₑ along b to 15.2 at 25° from [101], with a harmonic mean of 2.91. Their density-of-states mass, with all bands and valleys, is 7.29 mₑ. At the edge's own wavevector, the next band of its spin lies 0.06 eV lower. Among the states within 0.1 eV of the edge, that vertical distance falls to zero.", "The magnetic cell is twice as large as the crystal's primitive cell. That folds the bands, so the next band can be the same one, brought from another wavevector."], "on_the_method": {"known_error": "We have no test on magnets or on bands as narrow as its electrons' and holes', whose masses depend strongly on the functional and the U, and whose real carriers often hop as small polarons."}}, "run_times": {"this_property": ["r²SCAN+U+rVV10 single point with band energies, 6 runs (18 atoms, 100 k-points, spin-polarised): from 14 s (bands at 1 k-point) to 83 s (bands at 320 k-points) on 16 vCPUs, summing to 5.0 min.", "BoltzTraP2, band interpolation and Boltzmann transport (18 atoms, 12 bands, 561 irreducible k-points): 5 s on 4 vCPUs (AMD EPYC).", "Together these used 80 vCPU-minutes."]}}